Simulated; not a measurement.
{"formula": "MnC5H2O4N2·5H2O", "space_group": "P-1", "property": "a calculation that gave no result", "of": {"calculation": "magnetocrystalline anisotropy", "settings": {"functional": "r2SCAN", "self-consistent": false}}, "method": {"name": "magnetocrystalline anisotropy, for the crystal as relaxed in r²SCAN+U+rVV10 (U = 1.7 eV on Mn)", "program": "dft"}, "notes": ["The remaining notes are on the crystal's structure and ground state.", "In our tests on oxides of divalent Mn or Ni, the gap in r²SCAN with a U was mostly too narrow, by up to 1.8 eV.", "r²SCAN+U+rVV10 can choose the wrong magnetic order, or give one to a crystal that really has none."], "caution": "The crystal's structure or ground state is in some doubt; see the notes after the results.", "structure": {"cell": {"a": 7.214, "b": 7.044, "c": 11.92, "alpha": 104.99, "beta": 92.92, "gamma": 112.78}, "sites": [["N", "2i", 0.2004, 0.2746, 0.6711], ["N", "2i", 0.2369, 0.3182, 0.5712], ["H", "2i", 0.0762, 0.7269, 0.8138], ["H", "2i", 0.1478, 0.6848, 0.9294], ["H", "2i", 0.2621, 0.8564, 0.4535], ["H", "2i", 0.2437, 0.4262, 0.9364], ["H", "2i", 0.3229, 0.2937, 0.729], ["H", "2i", 0.3453, 0.5861, 0.0615], ["H", "2i", 0.3502, 0.0991, 0.1281], ["H", "2i", 0.3297, 0.5198, 0.2403], ["H", "2i", 0.3258, 0.7714, 0.6172], ["H", "2i", 0.3752, 0.7514, 0.2344], ["H", "2i", 0.4523, 0.2645, 0.0556], ["H", "2i", 0.4363, 0.1096, 0.3475], ["Mn", "1a", 0, 0, 0], ["Mn", "1h", 0.5, 0.5, 0.5], ["C", "2i", -0.0013, 0.1999, 0.6765], ["C", "2i", 0.0557, 0.2719, 0.5091], ["C", "2i", 0.0569, 0.3081, 0.3914], ["C", "2i", 0.0795, 0.8651, 0.2215], ["C", "2i", 0.1006, 0.8046, 0.4276], ["O", "2i", 0.0496, 0.1517, 0.8602], ["O", "2i", 0.0475, 0.7231, 0.8934], ["O", "2i", 0.1096, 0.7423, 0.6717], ["O", "2i", 0.231, 0.3879, 0.3624], ["O", "2i", 0.2697, 0.9343, 0.223], ["O", "2i", 0.3181, 0.5796, 0.9785], ["O", "2i", 0.3232, 0.1726, 0.0744], ["O", "2i", 0.4229, 0.6364, 0.2137], ["O", "2i", 0.4544, 0.7882, 0.5865]], "relaxed_in": "r²SCAN+U+rVV10 (U = 1.7 eV on Mn)", "starting_structure": "a measured one from the Crystallography Open Database"}, "ground_state": {"method": "r²SCAN+U+rVV10", "program": "dft", "energy_above_hull_meV_per_atom": 111, "magnetic_order": "ferrimagnetic", "kind_of_order_is_decided_in_this_method": false}, "notes_on_the_results": {"notes": ["The anisotropy is not settled, since second variation comes out unstable, and self-consistent runs alone aren't made for an order of so low a symmetry. The finest k-mesh has 24 points, with a smearing of 0.05 eV. An unstable response may be the method's fault, or the calculated collinear order may be no minimum.", "The remaining notes are on the crystal's structure and ground state.", "Its volume ends 7% smaller than in the measured structure from which it began. The calculation leaves out thermal and zero-point expansion.", "The magnetic order is undecided, since the lowest states are too close to rank with confidence. Its opposed Mn moments are equal, as in an antiferromagnet, and it counts as ferrimagnetic only because no symmetry relates their sites."]}, "run_times": {"this_calculation": ["r²SCAN single point with force-theorem magnetic anisotropy, stopped by an error, 3 runs (58 atoms, 24 k-points, spin-polarised): 99 s to 2.9 min each on 16 vCPUs (AMD EPYC), summing to 6.2 min.", "r²SCAN single point (58 atoms, 24 k-points, spin-polarised): 52 s on 16 vCPUs (AMD EPYC).", "pymatgen, Ewald sums of magnetic dipoles: 2 s on 4 vCPUs (Intel Xeon).", "Together these used 1.9 vCPU-hours."]}}